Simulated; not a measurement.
{"material": "Si₀.₇₈₁₂₅Ge₀.₁₂₅Sn₀.₀₉₃₇₅/Si₀.₂₁₈₇₅Ge₀.₇₅Sn₀.₀₃₁₂₅ on Si₀.₅₉₃₇₅Ge₀.₄₀₆₂₅(001)", "family": "junctions of silicon, germanium and tin", "design": {"substrate": "Si0.59375Ge0.40625", "face": "001", "first": "Si0.78125Ge0.125Sn0.09375", "second": "Si0.21875Ge0.75Sn0.03125"}, "junction": "Si₀.₇₈₁₂₅Ge₀.₁₂₅Sn₀.₀₉₃₇₅/Si₀.₂₁₈₇₅Ge₀.₇₅Sn₀.₀₃₁₂₅ on Si₀.₅₉₃₇₅Ge₀.₄₀₆₂₅(001)", "substrate": "Si0.59375Ge0.40625", "face": "001", "method": "VASP. Each layer is strained to the substrate's lattice and relaxed in r²SCAN+rVV10. Its band edges are HSE06's, plus the shift that spin–orbit coupling gives the valence edge in r²SCAN. A superlattice of the two, relaxed in r²SCAN, lines them up. An alloy's conduction edge is the centre of its lowest unfolded valley. Its valence edge comes from the centre of its cell's three top levels, split again by the standard three-band formula, with its parents' calculated splitting under this strain and the cell's own strength of spin–orbit coupling.", "check_against_measurements": {"summary": "Against 19 measured junctions on (001), the barrier for holes missed by 0.10 eV on average, which passed narrowly. Most were measured by only one laboratory each, 17 have pure silicon as one side, and only three differ in tin, by up to 10%. The four barriers for electrons all join silicon to alloys with at most 35% germanium, so those in germanium-rich or tin alloys are unchecked, as are junctions of germanium with its tin alloys, the (110) face and the gaps.", "properties": {"barrier for holes": {"bar": "met", "least_change_taken_as_resolved": "0.2 eV"}, "barrier for electrons": {"bar": "missed, with only four measured junctions against the six needed, though those were 0.05 eV off on average", "least_change_taken_as_resolved": "0.2 eV"}}}, "limits": "The atoms are at rest and the interfaces abrupt. Each layer is taken as coherent and uniform, whether or not it could be grown so. This method's gaps are mostly too small, by up to about 0.3 eV in cubic III–V compounds, 0.5 in cubic II–VI ones and 0.9 in ZnO, so it can close a narrow gap that is really open. Against the centre of the top levels in cells of 256 atoms, in r²SCAN without spin–orbit coupling, an alloy's valence edge was mostly within 0.04 eV, but up to 0.12 too low in alloys of very unlike anions, whose highest, partly localised level lay up to 0.18 above it. The small cell also mixes the valleys, so the conduction edge can lie 0.3 eV above the cell's lowest level, and is then uncertain by about 0.1.", "definition": "A barrier is the step in energy that a carrier meets in passing from the first layer into the second, as the mean of the superlattice's two interfaces. For electrons it is the second layer's conduction edge less the first's, and for holes the first layer's valence edge less the second's.", "barriers_eV": {"HSE06": {"electrons": 0.237, "holes": -0.351}, "HSE06 with spin–orbit coupling": {"electrons": 0.237, "holes": -0.371}}, "alignment_as_calculated": "of type II, with electrons in the first layer and holes in the second, whose edges lie 0.45 eV apart", "first_layer": {"material": "Si0.78125Ge0.125Sn0.09375", "cell": "one special quasirandom structure of 32 atoms", "unstrained_a_by_Vegards_law_A": 5.562, "mean_strain_in_plane_percent": -0.74, "strain_along_growth_axis_percent": 0.35, "mean_tensile_stress_in_plane_GPa": -1.1, "mean_bond_lengths_A": {"Ge–Ge": 2.443, "Ge–Sn": 2.547, "Si–Ge": 2.403, "Si–Si": 2.36, "Si–Sn": 2.53, "Sn–Sn": 2.686}, "band_gap_eV": {"HSE06": 0.891, "HSE06 with spin–orbit coupling": 0.824}, "HSE06_valleys_above_conduction_edge_eV": {"Δ": [0.0, 0.0, 0.03], "X": [0.08, 0.08, 0.08], "L": [0.76, 0.77, 0.71, 0.76], "Γ": [1.81]}, "splitting_of_top_two_valence_bands_from_its_parents_under_this_strain_eV": 0.056, "small_cells_own_highest_level_above_the_valence_edge_eV": 0.096, "structure_before_relaxing": {"cell_A": [[7.808, 0.0, 0.0], [0.0, 7.808, 0.0], [0.0, 0.0, 11.202]], "symbols": ["Si", "Sn", "Sn", "Si", "Si", "Si", "Si", "Si", "Si", "Si", "Ge", "Ge", "Si", "Si", "Sn", "Si", "Si", "Si", "Si", "Si", "Si", "Si", "Si", "Si", "Ge", "Si", "Si", "Si", "Ge", "Si", "Si", "Si"], "positions_A": [[0.0, 0.0, 0.7], [1.952, 0.0, 2.1], [1.952, 1.952, 3.501], [0.0, 1.952, 4.901], [0.0, 0.0, 6.301], [1.952, 0.0, 7.701], [1.952, 1.952, 9.101], [0.0, 1.952, 10.502], [0.0, 3.904, 0.7], [1.952, 3.904, 2.1], [1.952, 5.856, 3.501], [0.0, 5.856, 4.901], [0.0, 3.904, 6.301], [1.952, 3.904, 7.701], [1.952, 5.856, 9.101], [0.0, 5.856, 10.502], [3.904, 0.0, 0.7], [5.856, 0.0, 2.1], [5.856, 1.952, 3.501], [3.904, 1.952, 4.901], [3.904, 0.0, 6.301], [5.856, 0.0, 7.701], [5.856, 1.952, 9.101], [3.904, 1.952, 10.502], [3.904, 3.904, 0.7], [5.856, 3.904, 2.1], [5.856, 5.856, 3.501], [3.904, 5.856, 4.901], [3.904, 3.904, 6.301], [5.856, 3.904, 7.701], [5.856, 5.856, 9.101], [3.904, 5.856, 10.502]]}, "structure_after_relaxing": {"cell_A": [[7.808, 0.0, 0.0], [0.0, 7.808, 0.0], [0.0, 0.0, 11.163]], "symbols": ["Si", "Sn", "Sn", "Si", "Si", "Si", "Si", "Si", "Si", "Si", "Ge", "Ge", "Si", "Si", "Sn", "Si", "Si", "Si", "Si", "Si", "Si", "Si", "Si", "Si", "Ge", "Si", "Si", "Si", "Ge", "Si", "Si", "Si"], "positions_A": [[-0.163, 0.014, 0.596], [1.956, -0.08, 1.947], [1.938, 2.04, 3.596], [-0.164, 1.956, 4.991], [-0.042, 0.024, 6.311], [1.954, 0.117, 7.575], [1.949, 1.944, 9.063], [-0.027, 1.971, 10.433], [-0.045, 3.904, 0.7], [1.929, 3.98, 2.0], [1.973, 5.757, 3.56], [-0.045, 5.84, 4.934], [-0.055, 3.871, 6.331], [1.934, 3.789, 7.607], [1.941, 5.868, 9.076], [-0.158, 5.844, 10.52], [4.072, 0.02, 0.587], [5.858, 0.025, 2.109], [5.859, 1.949, 3.491], [4.056, 1.936, 4.96], [3.949, -0.001, 6.287], [5.858, -0.012, 7.711], [5.861, 1.967, 9.046], [3.932, 1.953, 10.404], [3.945, 3.899, 0.692], [5.875, 3.886, 2.14], [5.839, 5.862, 3.469], [3.949, 5.859, 4.905], [3.966, 3.897, 6.309], [5.88, 3.912, 7.73], [5.863, 5.84, 9.047], [4.057, 5.865, 10.489]]}}, "second_layer": {"material": "Si0.21875Ge0.75Sn0.03125", "cell": "one special quasirandom structure of 32 atoms", "unstrained_a_by_Vegards_law_A": 5.63, "mean_strain_in_plane_percent": -1.94, "strain_along_growth_axis_percent": 1.28, "mean_tensile_stress_in_plane_GPa": -3.0, "mean_bond_lengths_A": {"Ge–Ge": 2.426, "Ge–Sn": 2.55, "Si–Ge": 2.391, "Si–Si": 2.346, "Si–Sn": 2.513}, "band_gap_eV": {"HSE06": 0.777, "HSE06 with spin–orbit coupling": 0.69}, "HSE06_valleys_above_conduction_edge_eV": {"Δ": [0.0, 0.0, 0.27], "X": [0.11, 0.1, 0.37], "L": [0.21, 0.19, 0.21, 0.19], "Γ": [0.8]}, "splitting_of_top_two_valence_bands_from_its_parents_under_this_strain_eV": 0.116, "small_cells_own_highest_level_above_the_valence_edge_eV": 0.008, "structure_before_relaxing": {"cell_A": [[7.808, 0.0, 0.0], [0.0, 7.808, 0.0], [0.0, 0.0, 11.469]], "symbols": ["Si", "Si", "Ge", "Ge", "Ge", "Ge", "Ge", "Ge", "Ge", "Si", "Ge", "Ge", "Si", "Ge", "Ge", "Ge", "Ge", "Si", "Ge", "Ge", "Ge", "Ge", "Ge", "Ge", "Ge", "Ge", "Si", "Sn", "Ge", "Ge", "Ge", "Si"], "positions_A": [[0.0, 0.0, 0.717], [1.952, 0.0, 2.15], [1.952, 1.952, 3.584], [0.0, 1.952, 5.018], [0.0, 0.0, 6.451], [1.952, 0.0, 7.885], [1.952, 1.952, 9.318], [0.0, 1.952, 10.752], [0.0, 3.904, 0.717], [1.952, 3.904, 2.15], [1.952, 5.856, 3.584], [0.0, 5.856, 5.018], [0.0, 3.904, 6.451], [1.952, 3.904, 7.885], [1.952, 5.856, 9.318], [0.0, 5.856, 10.752], [3.904, 0.0, 0.717], [5.856, 0.0, 2.15], [5.856, 1.952, 3.584], [3.904, 1.952, 5.018], [3.904, 0.0, 6.451], [5.856, 0.0, 7.885], [5.856, 1.952, 9.318], [3.904, 1.952, 10.752], [3.904, 3.904, 0.717], [5.856, 3.904, 2.15], [5.856, 5.856, 3.584], [3.904, 5.856, 5.018], [3.904, 3.904, 6.451], [5.856, 3.904, 7.885], [5.856, 5.856, 9.318], [3.904, 5.856, 10.752]]}, "structure_after_relaxing": {"cell_A": [[7.808, 0.0, 0.0], [0.0, 7.808, 0.0], [0.0, 0.0, 11.404]], "symbols": ["Si", "Si", "Ge", "Ge", "Ge", "Ge", "Ge", "Ge", "Ge", "Si", "Ge", "Ge", "Si", "Ge", "Ge", "Ge", "Ge", "Si", "Ge", "Ge", "Ge", "Ge", "Ge", "Ge", "Ge", "Ge", "Si", "Sn", "Ge", "Ge", "Ge", "Si"], "positions_A": [[-0.001, 0.013, 0.74], [1.915, 0.011, 2.093], [1.949, 1.951, 3.515], [0.005, 1.975, 4.993], [-0.0, -0.009, 6.404], [1.935, 0.005, 7.868], [1.926, 1.95, 9.294], [-0.001, 1.92, 10.737], [0.024, 3.889, 0.718], [1.943, 3.892, 2.109], [1.857, 5.856, 3.437], [-0.021, 5.832, 4.962], [-0.004, 3.912, 6.397], [1.905, 3.899, 7.847], [1.969, 5.858, 9.3], [0.004, 5.885, 10.736], [3.909, -0.03, 0.737], [5.899, -0.01, 2.113], [5.86, 1.925, 3.542], [3.898, 1.945, 4.976], [3.9, 0.078, 6.485], [5.869, 0.009, 7.871], [5.881, 1.954, 9.298], [3.904, 1.953, 10.706], [3.883, 3.934, 0.716], [5.869, 3.916, 2.132], [5.953, 5.884, 3.46], [3.922, 5.864, 4.94], [3.905, 3.828, 6.478], [5.9, 3.896, 7.851], [5.838, 5.854, 9.305], [3.9, 5.856, 10.705]]}}, "superlattice_before_relaxing": {"cell_A": [[7.808, 0.0, 0.0], [0.0, 7.808, 0.0], [0.0, 0.0, 33.851]], "symbols": ["Si", "Sn", "Sn", "Si", "Si", "Si", "Si", "Si", "Si", "Si", "Ge", "Ge", "Si", "Si", "Sn", "Si", "Si", "Si", "Si", "Si", "Si", "Si", "Si", "Si", "Ge", "Si", "Si", "Si", "Ge", "Si", "Si", "Si", "Si", "Sn", "Sn", "Si", "Si", "Si", "Ge", "Ge", "Si", "Si", "Si", "Si", "Ge", "Si", "Si", "Si", "Si", "Si", "Ge", "Ge", "Ge", "Ge", "Ge", "Ge", "Ge", "Si", "Ge", "Ge", "Si", "Ge", "Ge", "Ge", "Ge", "Si", "Ge", "Ge", "Ge", "Ge", "Ge", "Ge", "Ge", "Ge", "Si", "Sn", "Ge", "Ge", "Ge", "Si", "Si", "Si", "Ge", "Ge", "Ge", "Si", "Ge", "Ge", "Ge", "Si", "Ge", "Ge", "Ge", "Ge", "Si", "Sn"], "positions_A": [[7.645, 0.014, 0.596], [1.956, 7.728, 1.947], [1.938, 2.04, 3.596], [7.644, 1.956, 4.991], [7.766, 0.024, 6.311], [1.954, 0.117, 7.575], [1.949, 1.944, 9.063], [7.781, 1.971, 10.433], [7.763, 3.904, 0.7], [1.929, 3.98, 2.0], [1.973, 5.757, 3.56], [7.763, 5.84, 4.934], [7.753, 3.871, 6.331], [1.934, 3.789, 7.607], [1.941, 5.868, 9.076], [7.65, 5.844, 10.52], [4.072, 0.02, 0.587], [5.858, 0.025, 2.109], [5.859, 1.949, 3.491], [4.056, 1.936, 4.96], [3.949, 7.807, 6.287], [5.858, 7.796, 7.711], [5.861, 1.967, 9.046], [3.932, 1.953, 10.404], [3.945, 3.899, 0.692], [5.875, 3.886, 2.14], [5.839, 5.862, 3.469], [3.949, 5.859, 4.905], [3.966, 3.897, 6.309], [5.88, 3.912, 7.73], [5.863, 5.84, 9.047], [4.057, 5.865, 10.489], [7.645, 0.014, 11.76], [1.956, 7.728, 13.11], [1.938, 2.04, 14.76], [7.644, 1.956, 16.154], [7.763, 3.904, 11.863], [1.929, 3.98, 13.164], [1.973, 5.757, 14.723], [7.763, 5.84, 16.098], [4.072, 0.02, 11.75], [5.858, 0.025, 13.273], [5.859, 1.949, 14.654], [4.056, 1.936, 16.124], [3.945, 3.899, 11.856], [5.875, 3.886, 13.303], [5.839, 5.862, 14.632], [3.949, 5.859, 16.068], [7.807, 0.013, 17.485], [1.915, 0.011, 18.838], [1.949, 1.951, 20.26], [0.005, 1.975, 21.738], [7.808, 7.799, 23.149], [1.935, 0.005, 24.613], [1.926, 1.95, 26.039], [7.807, 1.92, 27.483], [0.024, 3.889, 17.464], [1.943, 3.892, 18.854], [1.857, 5.856, 20.182], [7.786, 5.832, 21.708], [7.804, 3.912, 23.142], [1.905, 3.899, 24.592], [1.969, 5.858, 26.045], [0.004, 5.885, 27.481], [3.909, 7.778, 17.482], [5.899, 7.798, 18.858], [5.86, 1.925, 20.288], [3.898, 1.945, 21.721], [3.9, 0.078, 23.23], [5.869, 0.009, 24.617], [5.881, 1.954, 26.044], [3.904, 1.953, 27.451], [3.883, 3.934, 17.462], [5.869, 3.916, 18.877], [5.953, 5.884, 20.205], [3.922, 5.864, 21.685], [3.905, 3.828, 23.223], [5.9, 3.896, 24.596], [5.838, 5.854, 26.05], [3.9, 5.856, 27.45], [7.807, 0.013, 28.889], [1.915, 0.011, 30.243], [1.949, 1.951, 31.665], [0.005, 1.975, 33.142], [0.024, 3.889, 28.868], [1.943, 3.892, 30.258], [1.857, 5.856, 31.587], [7.786, 5.832, 33.112], [3.909, 7.778, 28.886], [5.899, 7.798, 30.263], [5.86, 1.925, 31.692], [3.898, 1.945, 33.125], [3.883, 3.934, 28.866], [5.869, 3.916, 30.281], [5.953, 5.884, 31.609], [3.922, 5.864, 33.089]]}, "superlattice_after_relaxing": {"cell_A": [[7.808, 0.0, 0.0], [0.0, 7.808, 0.0], [0.0, 0.0, 33.851]], "symbols": ["Si", "Sn", "Sn", "Si", "Si", "Si", "Si", "Si", "Si", "Si", "Ge", "Ge", "Si", "Si", "Sn", "Si", "Si", "Si", "Si", "Si", "Si", "Si", "Si", "Si", "Ge", "Si", "Si", "Si", "Ge", "Si", "Si", "Si", "Si", "Sn", "Sn", "Si", "Si", "Si", "Ge", "Ge", "Si", "Si", "Si", "Si", "Ge", "Si", "Si", "Si", "Si", "Si", "Ge", "Ge", "Ge", "Ge", "Ge", "Ge", "Ge", "Si", "Ge", "Ge", "Si", "Ge", "Ge", "Ge", "Ge", "Si", "Ge", "Ge", "Ge", "Ge", "Ge", "Ge", "Ge", "Ge", "Si", "Sn", "Ge", "Ge", "Ge", "Si", "Si", "Si", "Ge", "Ge", "Ge", "Si", "Ge", "Ge", "Ge", "Si", "Ge", "Ge", "Ge", "Ge", "Si", "Sn"], "positions_A": [[7.658, -0.017, 0.586], [1.932, 7.741, 1.991], [1.91, 2.041, 3.646], [7.633, 1.957, 5.041], [7.765, 0.019, 6.34], [1.96, 0.117, 7.586], [1.951, 1.943, 9.069], [7.781, 1.968, 10.432], [7.77, 3.935, 0.705], [1.905, 3.972, 2.046], [1.973, 5.76, 3.587], [7.766, 5.841, 4.962], [7.753, 3.877, 6.359], [1.939, 3.788, 7.618], [1.944, 5.867, 9.087], [7.647, 5.845, 10.527], [4.066, 0.085, 0.69], [5.891, 0.013, 2.13], [5.891, 1.95, 3.501], [4.065, 1.935, 4.955], [3.953, 7.812, 6.294], [5.854, 7.793, 7.726], [5.861, 1.966, 9.051], [3.933, 1.954, 10.402], [3.925, 3.851, 0.785], [5.891, 3.902, 2.159], [5.845, 5.863, 3.499], [3.951, 5.86, 4.925], [3.971, 3.891, 6.317], [5.879, 3.914, 7.745], [5.861, 5.839, 9.057], [4.059, 5.86, 10.496], [7.641, 0.018, 11.765], [1.967, 7.726, 13.089], [1.957, 2.032, 14.739], [7.669, 1.921, 16.123], [7.761, 3.896, 11.859], [1.926, 3.974, 13.152], [1.975, 5.756, 14.698], [7.76, 5.865, 16.055], [4.078, 0.021, 11.737], [5.846, 0.031, 13.27], [5.849, 1.943, 14.673], [4.041, 1.955, 16.151], [3.947, 3.893, 11.858], [5.878, 3.873, 13.302], [5.838, 5.859, 14.605], [3.953, 5.834, 16.033], [7.779, 0.015, 17.461], [1.911, 0.015, 18.797], [1.947, 1.949, 20.234], [0.014, 1.971, 21.733], [7.818, 7.799, 23.146], [1.937, 0.007, 24.607], [1.927, 1.949, 26.022], [7.816, 1.92, 27.465], [-0.032, 3.868, 17.464], [1.939, 3.88, 18.804], [1.851, 5.85, 20.135], [7.809, 5.834, 21.708], [7.811, 3.91, 23.135], [1.907, 3.899, 24.585], [1.97, 5.861, 26.031], [0.011, 5.89, 27.471], [3.939, 7.772, 17.477], [5.906, 7.776, 18.878], [5.864, 1.911, 20.298], [3.891, 1.94, 21.71], [3.893, 0.076, 23.222], [5.869, 0.008, 24.605], [5.878, 1.957, 26.034], [3.894, 1.954, 27.438], [3.944, 3.924, 17.485], [5.878, 3.931, 18.944], [5.96, 5.893, 20.248], [3.9, 5.866, 21.673], [3.9, 3.827, 23.209], [5.899, 3.898, 24.582], [5.838, 5.854, 26.044], [3.893, 5.86, 27.44], [7.811, 0.019, 28.879], [1.911, 0.015, 30.248], [1.946, 1.946, 31.691], [-0.032, 1.981, 33.137], [0.046, 3.889, 28.848], [1.94, 3.898, 30.283], [1.848, 5.87, 31.616], [7.715, 5.837, 33.075], [3.9, 7.784, 28.876], [5.895, 7.812, 30.236], [5.859, 1.958, 31.644], [3.933, 1.956, 33.119], [3.857, 3.935, 28.848], [5.866, 3.911, 30.206], [5.943, 5.863, 31.521], [3.968, 5.874, 33.059]]}, "run_times": ["r²SCAN+rVV10 relaxation of a strained layer in VASP, 2 runs (32 atoms): 1,367 to 1,470 s each on 16 vCPUs (AMD EPYC).", "r²SCAN and HSE06 levels of a strained layer in VASP, 2 runs (32 atoms): 744 to 4,422 s each on 16 vCPUs (AMD EPYC).", "r²SCAN levels of a strained layer, without and with spin–orbit coupling, in VASP, 2 runs (32 atoms): 354 to 646 s each on 16 vCPUs (AMD EPYC).", "r²SCAN relaxation of the superlattice in VASP (96 atoms): 6,368 s on 60 vCPUs (Intel Xeon)."]}